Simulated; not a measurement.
{"formula": "FeZr2F11", "space_group": "Ibam", "property": "electric field gradients and quadrupole couplings", "method": {"name": "r²SCAN+U (U = 2.5 eV on Fe)", "program": "dft", "known_error": "In our tests on 74 crystals, none a known magnet or with a U, 83 quadrupole couplings lay typically 10% from the measured ones, but small ones can be far off, and in four salts with nearly degenerate d orbitals Fe's Mössbauer splittings were mostly 1.6 to 3 times too large."}, "notes": ["The gradients are for atoms at rest. Vzz is the tensor's principal value of largest size. A coupling is the size of eQVzz/h, for the isotope's tabulated quadrupole moment Q (Stone, IAEA, INDC(NDS)-0833, 2021). A site's number counts its element's sites in the structure's order.", "The gradients are those of the magnetic state, whose order, uneven filling of the orbitals or slight distortion can give a site a gradient or an asymmetry that the structure's symmetry forbids. Where it makes a site's atoms differ, the largest is given. An NQR line leaves out the hyperfine field of that order, which would split it.", "The remaining notes are on the crystal's structure and ground state.", "In our tests on five chlorides and bromides, the gap in r²SCAN with a U was up to 1.5 eV too narrow. We have tested no fluoride, whose gap may be several eV too narrow.", "r²SCAN+U can choose the wrong magnetic order, or give one to a crystal that really has none."], "structure": {"cell": {"a": 7.813, "b": 9.629, "c": 10.128}, "sites": [["Fe", "4a", 0, 0, 0.25], ["Zr", "8j", 0.1264, 0.311, 0], ["F", "4d", 0.5, 0, 0], ["F", "8j", 0.1369, 0.7155, 0], ["F", "16k", 0.0801, 0.137, 0.131], ["F", "16k", 0.2354, 0.3995, 0.1527]], "relaxed_in": "r²SCAN+U (U = 2.5 eV on Fe)", "starting_structure": "a calculated one from the Alexandria database"}, "values": {"sites": {"Fe": {"Vzz_1e21_V_per_m2": 9.99, "asymmetry": 0.35}, "Zr": {"Vzz_1e21_V_per_m2": -4.38, "asymmetry": 0.6, "Vzz_axis": "at 55° to its shortest bond (to F)", "isotope": "91Zr", "quadrupole_coupling_size_MHz": 18.6, "highest_NQR_line_MHz": 5.27}, "F1": {"Vzz_1e21_V_per_m2": 10.6, "asymmetry": 0.42}, "F2": {"Vzz_1e21_V_per_m2": 9.36, "asymmetry": 0.26}, "F3": {"Vzz_1e21_V_per_m2": 11.9, "asymmetry": 0.13}, "F4": {"Vzz_1e21_V_per_m2": 6.59, "asymmetry": 0.56}}}, "ground_state": {"method": "r²SCAN+U", "program": "dft", "energy_above_hull_meV_per_atom": 102, "magnetic_order": "antiferromagnetic"}, "run_times": {"this_property": ["r²SCAN+U single point with electric field gradients (56 atoms, 48 k-points, spin-polarised): 2.3 min on 16 vCPUs (Intel Xeon)."]}}